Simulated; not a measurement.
{"formula": "Ti2NbZn6", "space_group": "P6/mmm", "property": "plasma frequency and Fermi velocity", "method": {"name": "r²SCAN", "program": "The DFT code and BoltzTraP2 26.3.1", "known_error": "In our tests on 28 metals, its plasma frequencies missed the measured ones by 13% in the median and were mostly too high, most of all in the magnets Fe and FeSn, at 1.7 and 2.6 times the measured."}, "notes": ["BoltzTraP2 interpolated the bands from 924 irreducible k-points. The sums over the Fermi surface are at 300 K, without spin–orbit coupling, averaged over magnetic domains. The plasma frequency is Drude's, unscreened. All electrons are taken to have one mean free path λ, which isn't calculated. Correlations that make electrons heavier are left out.", "These are the figures of the magnetic order that is given, and can change much with that order."], "caution": "The crystal's structure or ground state is in some doubt; see the notes after the results.", "structure": {"cell": {"a": 7.307, "c": 2.93}, "sites": [["Ti", "2c", "1/3", "2/3", 0], ["Nb", "1a", 0, 0, 0], ["Zn", "6k", 0.3341, 0, 0.5]], "relaxed_in": "r²SCAN", "starting_structure": "a calculated one from the Alexandria database"}, "values": {"plasma_frequency_eV": 2.89, "rms_fermi_velocity_1e5_m_per_s": 2.89, "resistivity_times_mean_free_path_1e-16_ohm_m2": 18.0, "lowest_plasma_frequency_eV": 1.96, "highest_plasma_frequency_eV": 4.17, "resistivity_times_mean_free_path_along_best_axis_1e-16_ohm_m2": 9.06, "resistivity_times_mean_free_path_along_worst_axis_1e-16_ohm_m2": 35.3}, "ground_state": {"method": "r²SCAN", "program": "dft", "energy_above_hull_meV_per_atom": 86, "magnetic_order": "antiferromagnetic", "kind_of_order_is_decided_in_this_method": false}, "notes_on_the_results": {"notes": ["The plasma frequency is 1.96 eV in the ab plane and 4.17 along c, with a root mean square of 2.89. On their own k-mesh, these sums have 0.58 states per eV and atom at the Fermi level.", "The resistivity times λ is 35.3 × 10⁻¹⁶ Ω m² in the ab plane and 9.06 along c, with a harmonic mean of 18.0.", "The remaining notes are on the crystal's structure and ground state.", "The magnetic order is undecided, since the lowest states are too close to rank with confidence. DFT often gives a metal weak moments that the real one lacks, so this one's may not be real."]}, "run_times": {"this_property": ["r²SCAN single point with band energies, 8 runs (18 atoms, 408 k-points, spin-polarised): from 53 s (bands at 60 k-points) to 91 s (bands at 320 k-points) on 16 vCPUs (AMD EPYC), summing to 10 min.", "BoltzTraP2, band interpolation and Boltzmann transport, 4 runs (18 atoms, 24 bands): from 4 s (60 irreducible k-points) to 10 s (924 irreducible k-points) on 4 vCPUs (AMD EPYC), summing to 27 s.", "Together these used 2.7 vCPU-hours."]}}